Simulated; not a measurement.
{"formula": "Nb2Mo2C3", "space_group": "C2/m", "property": "relaxed structure and formation energy", "method": {"name": "r²SCAN", "program": "dft", "known_error": "On alloys and other crystals with few anions or none in our tests, it missed measured formation enthalpies by 0.05 eV per atom and volumes by 1.5% on average. Its competing phases and elements may have used one too. Put on one zero, their energies agreed within 0.13 meV per atom in nine of ten, but about one magnetic run in fifty ended in another state."}, "notes": ["A learned potential took the relaxation's first steps, and DFT finished it. No distortion of lower symmetry was looked for, except any that an order of spins or orbitals brings, so the crystal may be unstable against one.", "The hull is built from a list of measured and predicted phases of these elements, in the same method. Most of those were relaxed by a learned potential and then loosely by DFT, which in a few left the potential's cell as it was.", "In our tests the cohesive energies of 22 transition metals missed by 0.4 eV per atom on average, and a compound carries its elements' errors in proportion.", "The states at the Fermi level are averaged over about 0.1 eV.", "A label such as C1 counts that element's sites, in the structure's order.", "The formation energy is relative to bcc Nb, bcc Mo and graphite."], "values": {"formation_energy_eV_per_atom": -0.394, "energy_above_hull_meV_per_atom": 40, "cohesive_energy_eV_per_atom": 7.1, "band_gap_eV": 0.0, "states_at_fermi_level_per_eV_per_atom": 0.47, "unenhanced_sommerfeld_coefficient_mJ_per_K2_per_mol_of_atoms": 1.11, "density_g_per_cm3": 8.1, "volume_Å3_per_atom": 12.12, "magnetic_order": "none", "dimensions_of_bonding": 3, "is_polar": false, "nearest_neighbours_Å": {"Mo–C": 2.1, "Nb–C": 2.17}, "neighbours": {"Nb": "5 C (1 at 2.17, 2 at 2.22 and 2 at 2.23 Å), 7 Mo at 2.98 to 3.21 Å and 5 Nb (4 at 3.12 and 1 at 3.19 Å)", "Mo": "4 C (2 at 2.10, 1 at 2.13 and 1 at 2.16 Å), 4 Mo (2 at 2.87 and 2 at 3.12 Å) and 7 Nb at 2.98 to 3.21 Å", "C1": "2 Mo at 2.13 Å and 4 Nb at 2.23 Å", "C2": "3 Mo (2 at 2.10 and 1 at 2.16 Å) and 3 Nb (1 at 2.17 and 2 at 2.22 Å)"}, "lowest_mixture_of_other_formulas": [{"formula": "Nb6C5", "space_group": "C2/m", "share_of_atoms": 0.524, "formation_energy_eV_per_atom": -0.699, "structure_is_from": "the Materials Project"}, {"formula": "Mo2C", "space_group": "Pbcn", "share_of_atoms": 0.286, "formation_energy_eV_per_atom": -0.132, "structure_is_from": "the Materials Project"}, {"formula": "MoC", "space_group": "P-6m2", "share_of_atoms": 0.191, "formation_energy_eV_per_atom": -0.159, "structure_is_from": "the Materials Project"}], "energy_above_that_mixture_meV_per_atom": 40}, "structure": {"cell": {"a": 10.404, "b": 3.116, "c": 5.381, "beta": 103.52}, "sites": [["Nb", "4i", 0.3779, 0, 0.132], ["Mo", "4i", 0.1418, 0, 0.3564], ["C", "2a", 0, 0, 0], ["C", "4i", 0.2484, 0, 0.753]], "relaxed_in": "r²SCAN", "before_relaxation": {"source": "a calculated one from the Open Quantum Materials Database", "space_group": "C2/m", "cell": {"a": 10.461, "b": 3.132, "c": 5.414, "beta": 103.58}, "sites": [["Nb", "4i", 0.3779, 0, 0.1315], ["Mo", "4i", 0.1421, 0, 0.3551], ["C", "2a", 0, 0, 0], ["C", "4i", 0.2476, 0, 0.7512]]}}, "notes_on_the_results": {"notes": ["Another structure of this formula, one from the Materials Project in space group R-3m, lies 214 meV per atom above the crystal.", "No lower state came from starting with parallel or opposed spins."]}, "run_times": {"relaxation_and_ground_state": ["The learned potential PET-MAD, first guess at the structure, which DFT may not use (7 atoms): 12 s on 4 vCPUs (Intel Xeon).", "r²SCAN single point, 9 runs (7 atoms): from 7 s (450 k-points, light settings) to 18 s (432 k-points, spin-polarised, light settings) on 4 vCPUs (AMD EPYC), summing to 1.9 min.", "r²SCAN single point, 4 runs (14 atoms, spin-polarised, light settings): from 10 s (216 k-points) to 16 s (240 k-points) on 16 vCPUs (AMD EPYC), summing to 52 s.", "r²SCAN relaxation, 2 runs (7 atoms): 10 s (432 k-points, 8 steps) and 15 s (1,024 k-points, 6 steps) on 16 vCPUs (AMD EPYC).", "r²SCAN single point with band energies (7 atoms, 540 k-points, bands at 804 k-points): 13 s on 16 vCPUs (AMD EPYC).", "Together these used 32 vCPU-minutes."]}}